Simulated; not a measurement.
{"material": "TaV₂ on 6H-SiC(000-1)", "family": "contacts to silicon carbide", "design": {"semiconductor": "6H-SiC", "face": "(000-1)", "contact": "TaV2"}, "name": "TaV₂ on 6H-SiC(000-1)", "semiconductor": "6H-SiC", "semiconductor_face": "(000-1)", "contact": "TaV2", "contact_structure": "relaxed from COD 1527465", "contact_space_group": "Fd-3m", "spin": "none, so any magnetic order is left out", "terminating_element": null, "segregated_element": null, "method": "Periodic cells of alternating semiconductor and contact, each with two interfaces and its own orientation of the contact, which takes the strain. The learned potential PET-MAD chose each cell's endings and arrangement. Our DFT code then relaxed all but the semiconductor's middle in r²SCAN (PAW, 480 eV). A barrier joins r²SCAN's Fermi level to the bulk's HSE06 band edges through the electrostatic potential in that middle, with spin–orbit coupling in the valence edge. It is the named face's, and the interface energy is the mean of that face's and the opposite one's. The interface energy is against the bulk semiconductor and the strained contact, whose strain energy is the learned potential's, at the chemical potentials given, which are in the middle of any range that is left free, and against the pure element for any added atoms. That with no reservoir has each cell at the potentials that favour it least, of those that the two crystals allow. A relaxation has settled once its forces are under 0.12 eV/Å and the next step promises under 0.03 eV, or once they are under 0.35 eV/Å and two steps have gained under 0.03 eV.", "check_against_measurements": {"summary": "This method failed its comparison with measurements on such contacts. Against 8 published barriers of cleanly laid or reacted contacts on bare 6H-SiC, it was 0.39 eV off (root mean square), and 0.18 eV too high on average. Seven more, on oxygen-covered 3C-SiC, were 0.71 eV too low. Over all 15, the difference between two contacts was 0.51 eV off, which is worse than the 0.41 eV of predicting none, and had the right sign in only 12 of 23 pairs that differ by 0.2 eV or more. Most compounds, and interface energies, are unchecked. The calculated gaps are 0.11 to 0.14 eV under the measured ones in Hara's thesis (Kyoto University). So these values are this method's, and aren't known to be a real contact's.", "properties": {}}, "notes": ["with one cell, the barrier is that of the arrangement found, and another search could give a different one", "on this polar face the barrier is rough, as the potential's slope in the semiconductor's middle is followed in a straight line to the face", "every interface is clean and at 0 K; the search lets the outer 3 to 4 Å of each crystal mix, which for a reactive metal can take up most or all of the contact, as that may be only 11 Å thick", "the search is short and can miss the lowest arrangement, and the barriers have no image lowering or band bending", "the k-mesh is shifted to leave out the zone's centre, so states at a band's very edge aren't sampled; a negative barrier means that the Fermi level lies in the band, and its size is rough", "VASP supplied the band edges' small steps from the k-mesh to the true extrema, and the spin–orbit shift", "the search could add or remove outer atoms, so the element that meets the contact needn't be the one that usually ends this face"], "electron_barrier_eV": 1.55, "hole_barrier_eV": 1.35, "hse06_band_gap_eV": 2.91, "interface_energy_J_per_m2": 0.08, "interface_energy_with_no_reservoir_J_per_m2": 0.26, "values_are": "means over the cells", "cells_without_a_result": 0, "barrier_standard_error_eV": 0.27, "barrier_standard_error_is": "from the 0.27 eV by which such a contact's cells usually scatter", "chemical_potentials_against_the_elements_eV": {"Si": -0.36, "C": -0.36, "Ta": -0.18, "V": -0.09}, "cells": [{"contact_face": "(111)", "contact_strains_percent": [6.1, 6.1], "area_angstrom2": 24.6, "formula": "C25Si26Ta7V12", "electron_barrier_eV": 1.55, "hole_barrier_eV": 1.35, "interface_energy_J_per_m2": 0.08, "rough_electron_barrier_at_the_opposite_face_eV": 0.56, "k_mesh": [6, 6, 1], "largest_force_eV_per_angstrom": 0.104, "relaxation_settled": true, "thickest_mixed_layer_angstrom": 1.5, "contact_atoms": 19, "contact_atoms_over_3.6_angstrom_from_the_semiconductors": 7, "structure_from_the_learned_potential": {"lattice_angstrom": [[4.615, 2.664, 0.0], [-4.615, 2.664, 0.0], [-1.988, -0.603, 33.695]], "species": ["V", "V", "V", "C", "Ta", "Ta", "V", "Si", "Si", "Si", "C", "C", "C", "Si", "Si", "Si", "C", "C", "C", "Si", "Si", "Si", "C", "C", "C", "Si", "Si", "Si", "C", "C", "C", "Si", "Si", "Si", "C", "C", "C", "Si", "Si", "Si", "C", "C", "C", "Si", "Si", "Si", "C", "C", "C", "Si", "Si", "Si", "C", "C", "C", "Si", "Si", "Ta", "V", "V", "V", "Ta", "V", "Ta", "V", "V", "V", "Ta", "V", "Ta"], "cartesian_positions_angstrom": [[-0.143, 1.838, -14.598], [1.851, 3.458, -14.439], [-0.516, 4.556, -14.301], [-1.591, 2.687, -13.689], [1.532, 0.928, -12.595], [-1.481, 0.938, -12.259], [-0.014, 3.48, -12.252], [-3.093, 1.8, -10.374], [-1.549, 4.41, -10.369], [0.03, 1.785, -10.348], [3.076, 3.55, -9.775], [0.003, 3.557, -9.758], [-3.076, 3.552, -9.737], [3.075, 3.553, -7.881], [0.001, 3.557, -7.864], [-3.076, 3.553, -7.849], [-1.535, 2.663, -7.26], [1.539, 2.668, -7.258], [4.611, 2.667, -7.258], [-1.536, 2.665, -5.349], [-0.002, 0.001, -5.349], [1.541, 2.666, -5.349], [1.538, 0.888, -4.729], [-1.538, 0.89, -4.726], [0.002, 3.553, -4.727], [1.538, 0.888, -2.831], [-1.538, 0.888, -2.831], [0.0, 3.553, -2.831], [0.0, 1.776, -2.204], [1.538, 4.441, -2.204], [-1.538, 4.441, -2.204], [0.0, 1.776, -0.317], [1.538, 4.441, -0.317], [-1.538, 4.441, -0.317], [-1.538, 2.664, 0.307], [0.0, 0.0, 0.307], [1.538, 2.664, 0.307], [-1.538, 2.664, 2.2], [0.0, 0.0, 2.2], [1.538, 2.664, 2.2], [0.0, 1.776, 2.831], [1.538, 4.441, 2.831], [-1.538, 4.441, 2.831], [-0.002, 1.774, 4.719], [1.538, 4.441, 4.719], [-1.537, 4.438, 4.719], [1.537, 0.892, 5.348], [-1.544, 0.882, 5.348], [0.006, 3.548, 5.348], [3.052, 3.533, 7.24], [0.026, 3.536, 7.24], [1.537, 0.915, 7.24], [-1.538, 2.66, 7.804], [0.0, -0.003, 7.811], [1.538, 2.662, 7.937], [-1.536, 2.663, 9.673], [-0.0, -0.001, 9.684], [1.545, 2.665, 10.18], [-3.062, 2.661, 11.587], [-0.765, 1.342, 11.589], [-0.772, 3.986, 11.588], [1.547, 2.666, 13.023], [-4.606, 2.657, 13.514], [-1.527, 2.666, 13.982], [3.093, 2.658, 15.436], [0.778, 4.0, 15.436], [0.775, 1.322, 15.436], [-1.512, 2.67, 16.876], [1.528, 2.571, 17.353], [-4.591, 2.646, 17.936]]}, "structure_relaxed_in_r2scan": {"lattice_angstrom": [[4.615, 2.664, 0.0], [-4.615, 2.664, 0.0], [-1.97, -0.646, 33.761]], "species": ["V", "V", "V", "C", "Ta", "Ta", "V", "Si", "Si", "Si", "C", "C", "C", "Si", "Si", "Si", "C", "C", "C", "Si", "Si", "Si", "C", "C", "C", "Si", "Si", "Si", "C", "C", "C", "Si", "Si", "Si", "C", "C", "C", "Si", "Si", "Si", "C", "C", "C", "Si", "Si", "Si", "C", "C", "C", "Si", "Si", "Si", "C", "C", "C", "Si", "Si", "Ta", "V", "V", "V", "Ta", "V", "Ta", "V", "V", "V", "Ta", "V", "Ta"], "cartesian_positions_angstrom": [[-0.168, 1.853, -14.65], [1.82, 3.464, -14.448], [-0.559, 4.593, -14.361], [-1.602, 2.679, -13.756], [1.521, 0.929, -12.708], [-1.469, 0.918, -12.277], [0.018, 3.47, -12.308], [-3.097, 1.819, -10.405], [-1.561, 4.396, -10.4], [0.051, 1.784, -10.371], [3.081, 3.552, -9.791], [0.005, 3.558, -9.763], [-3.072, 3.551, -9.701], [3.078, 3.55, -7.891], [0.004, 3.555, -7.871], [-3.074, 3.551, -7.837], [-1.531, 2.659, -7.252], [1.542, 2.67, -7.25], [4.61, 2.663, -7.249], [-1.535, 2.662, -5.35], [-0.004, -0.0, -5.35], [1.54, 2.669, -5.35], [1.539, 0.888, -4.728], [-1.538, 0.888, -4.721], [0.0, 3.553, -4.723], [1.538, 0.888, -2.831], [-1.538, 0.888, -2.831], [0.0, 3.553, -2.831], [0.0, 1.776, -2.204], [1.538, 4.441, -2.204], [-1.538, 4.441, -2.204], [0.0, 1.776, -0.317], [1.538, 4.441, -0.317], [-1.538, 4.441, -0.317], [-1.538, 2.664, 0.307], [0.0, 0.0, 0.307], [1.538, 2.664, 0.307], [-1.538, 2.664, 2.2], [0.0, 0.0, 2.2], [1.538, 2.664, 2.2], [0.0, 1.776, 2.831], [1.538, 4.441, 2.831], [-1.538, 4.441, 2.831], [-0.0, 1.776, 4.722], [1.54, 4.442, 4.722], [-1.536, 4.44, 4.722], [1.539, 0.895, 5.346], [-1.542, 0.885, 5.346], [0.007, 3.55, 5.346], [3.058, 3.54, 7.241], [0.025, 3.542, 7.241], [1.539, 0.914, 7.241], [-1.536, 2.665, 7.806], [0.002, 0.001, 7.814], [1.541, 2.665, 7.942], [-1.536, 2.665, 9.658], [0.002, 0.001, 9.673], [1.544, 2.668, 10.198], [-3.054, 2.667, 11.556], [-0.772, 1.35, 11.558], [-0.776, 3.982, 11.558], [1.542, 2.662, 13.0], [-4.614, 2.655, 13.521], [-1.532, 2.667, 13.974], [3.078, 2.662, 15.443], [0.767, 3.996, 15.43], [0.763, 1.32, 15.431], [-1.532, 2.671, 16.874], [1.501, 2.585, 17.339], [-4.594, 2.623, 17.918]]}}], "notes_on_the_results": {"notes": ["the search could add or remove atoms at the chemical potentials given, as if from a reservoir, and the interface energy includes what that gained; had the two crystals been their only source, with pure elements left over, the same cells would give 0.26 J/m², or less if those elements reacted in turn"]}, "run_times": ["structure search with the learned potential PET-MAD, 2 runs (70 to 175 atoms): 419 to 1,307 s each on 16 vCPUs (AMD EPYC).", "r²SCAN relaxation in our DFT code (70 atoms): 87 s on 16 vCPUs (Intel Xeon).", "r²SCAN single point in our DFT code (70 atoms): 234 s on 16 vCPUs (Intel Xeon)."]}